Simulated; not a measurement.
{"formula": "Cd3(AsO4)2", "space_group": "P2_1/c", "property": "spin–orbit splittings at the band edges", "method": {"name": "r²SCAN with spin–orbit coupling", "program": "dft", "known_error": "In our tests on 11 semiconductors with no atom heavier than tellurium, r²SCAN's split-off energies were typically 5% under the measured ones (in Carrier and Wei, arXiv:cond-mat/0403409), while its gaps are usually too narrow, and its spin splittings have had only one test against measurement (Sakano et al., arXiv:1205.3005)."}, "notes": ["The bands, and so the gap, were made self-consistent with spin–orbit coupling, with no atom moved.", "The crystal has an inversion, which with time reversal keeps every level twofold, so no band's spins are split.", "Coordinates of k are in the reciprocal axes of the conventional cell.", "The remaining notes are on the crystal's structure and ground state.", "The gap of an oxide of Zn, Cd, In or tetravalent Sn in r²SCAN is often half the real one."], "values": {"r²SCAN_gap_without_the_coupling_eV": 2.39, "r²SCAN_gap_with_the_coupling_eV": 2.38, "valence_top_at": "near k = (0.42, 0, −0.5)", "conduction_bottom_at": "Γ", "valence_spin_splitting_meV": 0, "valence_spin_splitting_coefficient_α_eV_Å": 0, "conduction_spin_splitting_meV": 0, "conduction_spin_splitting_coefficient_α_eV_Å": 0}, "structure": {"cell": {"a": 9.283, "b": 12.048, "c": 6.634, "beta": 98.36}, "sites": [["Cd", "4e", 0.0513, 0.1165, 0.1557], ["Cd", "4e", 0.2817, 0.0809, 0.666], ["Cd", "4e", 0.356, 0.692, 0.6305], ["As", "4e", 0.082, 0.6366, 0.8922], ["As", "4e", 0.3931, 0.0877, 0.187], ["O", "4e", 0.0764, 0.2043, 0.5972], ["O", "4e", 0.0787, 0.5669, 0.6697], ["O", "4e", 0.1204, 0.5624, 0.1089], ["O", "4e", 0.2115, 0.7345, 0.8759], ["O", "4e", 0.2644, 0.0761, 0.9812], ["O", "4e", 0.2921, 0.1341, 0.3617], ["O", "4e", 0.47, 0.5383, 0.7518], ["O", "4e", 0.477, 0.6813, 0.3457]], "relaxed_in": "r²SCAN", "starting_structure": "a measured one from the Crystallography Open Database"}, "ground_state": {"method": "r²SCAN", "program": "dft", "energy_above_hull_meV_per_atom": 0, "magnetic_order": "none"}, "notes_on_the_results": {"notes": ["Without the coupling, neither edge is a threefold level that lies clear of the other bands, so no split-off energy is given."]}, "run_times": {"this_property": ["r²SCAN+SOC single point with band energies (52 atoms, 12 k-points, with a search for the band edges over many further k-points): 63 s on 16 vCPUs (AMD EPYC)."]}}